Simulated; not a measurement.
{"formula": "Zn(AsF6)F", "space_group": "Imma", "property": "Seebeck coefficient against doping and temperature", "of": {"carriers": "holes"}, "method": {"name": "Boltzmann equation at a constant relaxation time, on HSE06's bands with spin–orbit coupling, as our own script fitted them to its levels and r²SCAN's", "program": "The DFT code and BoltzTraP2 26.3.1", "known_error": "In our only tests with gaps over 1 eV in r²SCAN, on three oxides and TiCoSb, whose gaps reach 2.2 eV, it fell short of all 14 measured coefficients, typically by a third."}, "notes": ["BoltzTraP2 interpolated the bands from 103 k-points that symmetry leaves distinct, and misses further points near the edges by about 1 meV.", "Each mass is that of one parabolic band with as many holes and the same conductivity or Seebeck coefficient.", "The values without an axis are for grains of all orientations side by side.", "While one sign of carrier conducts, the coefficient depends on how the relaxation time changes with energy, and not on its length. The second set of values has scattering in proportion to the density of states, which in doped crystals missed measurements by more, nearly always falling short, and sometimes had the wrong sign.", "The highest power factor is sought among the dopings of 10¹⁷ to 10²¹ per cm³ that give the coefficient the carriers' own sign, and leave the Fermi level within 0.5 eV of the gap.", "Doping only moves the Fermi level in the static crystal's bands, which is crude at 10²¹ per cm³. Phonon drag and polarons are left out, and whether the crystal can be so doped or so heated isn't calculated.", "The remaining notes are on the crystal's structure and ground state.", "The gap of a halide in r²SCAN is typically 25 to 35% too narrow, by our tests."], "structure": {"cell": {"a": 7.064, "b": 10.792, "c": 6.656}, "sites": [["Zn", "4c", 0.25, 0.25, 0.25], ["As", "4a", 0, 0, 0], ["F", "4e", 0, 0.25, 0.3457], ["F", "8h", 0, 0.0249, 0.7475], ["F", "16j", 0.1768, 0.1141, 0.0288]], "relaxed_in": "r²SCAN", "starting_structure": "a guess, made by putting other elements into another crystal's structure, and relaxing or resizing it with learned potentials"}, "values": {"net_doping_per_cm3": [1e+18, 1e+19, 1e+20, 1e+21], "seebeck_coefficient_microvolt_per_K": {"300 K": [618, 420, 231, 84], "600 K": [711, 513, 316, 133], "900 K": [750, 551, 353, 158]}, "seebeck_coefficient_with_scattering_by_density_of_states_microvolt_per_K": {"300 K": [550, 353, 166, 46], "600 K": [654, 457, 263, 108], "900 K": [715, 517, 321, 144]}, "seebeck_coefficient_by_axis_microvolt_per_K": {"a": {"300 K": [627, 429, 240, 95], "600 K": [725, 527, 331, 146], "900 K": [763, 564, 366, 170]}, "b": {"300 K": [604, 406, 215, 57], "600 K": [677, 479, 281, 88], "900 K": [707, 508, 310, 108]}, "c": {"300 K": [594, 396, 204, 40], "600 K": [663, 464, 267, 72], "900 K": [695, 496, 298, 96]}}, "conductivity_over_relaxation_time_1e18_per_ohm_m_s": {"300 K": [0.013, 0.13, 1.2, 10], "600 K": [0.011, 0.11, 1.0, 9.2], "900 K": [0.0091, 0.091, 0.9, 8.1]}, "conductivity_over_relaxation_time_by_axis_1e18_per_ohm_m_s": {"a": {"300 K": [0.025, 0.25, 2.5, 23], "600 K": [0.023, 0.23, 2.3, 22], "900 K": [0.021, 0.21, 2.1, 20]}, "b": {"300 K": [0.0084, 0.084, 0.8, 5.4], "600 K": [0.0059, 0.058, 0.56, 4.1], "900 K": [0.0042, 0.041, 0.4, 3.1]}, "c": {"300 K": [0.0045, 0.044, 0.42, 2.4], "600 K": [0.0028, 0.028, 0.27, 1.7], "900 K": [0.0019, 0.019, 0.18, 1.3]}}, "fermi_level_below_the_valence_band_top_eV": {"300 K": [-0.12, -0.06, 0.01, 0.12], "600 K": [-0.3, -0.18, -0.06, 0.09], "900 K": [-0.51, -0.33, -0.15, 0.06]}, "conductivity_mass_in_electron_masses": {"300 K": [2.2, 2.2, 2.3, 2.7], "600 K": [2.6, 2.6, 2.7, 3.1], "900 K": [3.1, 3.1, 3.1, 3.5]}, "seebeck_mass_in_electron_masses": {"300 K": [2.6, 2.6, 2.7, 2.9], "600 K": [2.7, 2.7, 2.7, 2.6], "900 K": [2.4, 2.4, 2.4, 2.2]}, "highest_power_factor_over_relaxation_time_1e10_W_per_m_K2_s": {"300 K": 8.4, "600 K": 17, "900 K": 21}, "doping_at_that_power_factor_per_cm3": {"300 K": 4e+20, "600 K": 6e+20, "900 K": 7e+20}, "seebeck_coefficient_at_that_power_factor_microvolt_per_K": {"300 K": 130, "600 K": 168, "900 K": 184}, "gap_of_these_bands_eV": 6.34}, "ground_state": {"method": "r²SCAN", "program": "dft", "energy_above_hull_meV_per_atom": 1, "magnetic_order": "none"}, "notes_on_the_results": {"notes": ["The bands are r²SCAN's, corrected by a fit to HSE06's own levels at 36 k-points. Near the edges the fit misses a point that is left out of it by about 2 meV, on average.", "The bands have a gap of 6.34 eV, against a gap of 4.57 eV in r²SCAN with spin–orbit coupling.", "Within 0.3 eV of their top, the valence bands have maxima at Γ (one valley)."]}, "run_times": {"this_property": ["r²SCAN+SOC single point with band energies, 4 runs (18 atoms, 48 k-points): from 9 s (bands at 6 k-points) to 19 s (bands at 33 k-points) on 16 vCPUs, summing to 62 s.", "Gaussian-process model of a hybrid's correction to the bands, 3 runs: 1 s each on 4 vCPUs (AMD EPYC), summing to 3 s.", "HSE06+SOC single point with band energies, 2 runs (18 atoms, 16 k-points, light settings): 50 s (bands at 12 k-points) and 3.2 min (bands at 18 k-points) on 16 vCPUs.", "BoltzTraP2, band interpolation and Boltzmann transport (18 atoms, 6 bands, 103 irreducible k-points): 5 s on 4 vCPUs (AMD EPYC).", "BoltzTraP2, band interpolation and search for valleys (18 atoms, 6 bands, 103 irreducible k-points): 3 s on 4 vCPUs (AMD EPYC).", "Together these used 82 vCPU-minutes."]}}